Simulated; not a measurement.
{"film": "amorphous In–Sn–Zn oxide (In:Sn:Zn = 3:1:2)", "defect": "an oxygen vacancy", "series": "Oxygen vacancies in amorphous In–Sn–Zn oxide (In:Sn:Zn = 3:1:2), from site to site", "method": "Plane-wave PAW DFT in our DFT code, at the one k-point (¼, ¼, ¼) and at the film's own fixed lattice. r²SCAN found the structures, with the middle of a smooth cutoff at 330 eV in the searches and then at 540 eV. HSE06, DD-PBE0 and HISS are single points at those structures, at 510 eV. DD-PBE0 has 1/ε∞ = 0.251 of exact exchange, by the film's calculated ε∞, and HISS is a double range-separated hybrid. An even number of electrons was relaxed without spin, and then tested for a lower magnetic state in r²SCAN, but in the hybrids only at saddles with a narrow gap. \"HSE06, relaxed\" is no single point, but has each structure converged again in HSE06. At each charge DFT relaxed starting structures about the site, and for a full shell that stayed there a learned potential proposed more. The lowest form at the site was taken, which needn't be the lowest in the cell. Where hops were searched, it then settled, step by step, into any lower minimum that it reaches with its electrons kept, either over less than 0.2 eV or, if that minimum is no hop away, by a way no higher than its lowest hop. Values are for the settled form unless they say otherwise. A vacancy lies at that O site of the perfect film which is left over when all O are matched to those by the least movement, so it can move while trapped electrons stay on some of the same metals. An ionised one often settles at another site, and its main level then includes that move. Annealing, which wasn't done, would let an ionised one find lower sites and the glass close up further about it, and so raise its levels. Where no other start held two electrons, some moved metals or an O by 1 to 3 Å to make room for them, and how fast such a form arises is unknown. A formation energy has the Fermi level at the conduction edge, counts O from ½O₂ and H from ½H₂ at rest, and has Kumagai and Oba's correction for a charge's images. A level (q/q′) is the Fermi level at which those charges tie. Levels are counted from the same method's conduction edge in the perfect cell, with its atoms at rest, so a negative one is in the gap and a positive one in the band. That edge is at Γ, from a 2×2×2 mesh. Electrons that spread over more than a quarter of the atoms are the band's, and give no value. Atoms' shares and charges, lengths and harmonic wavenumbers are r²SCAN's. A free energy adds the ideal gas and three modes for each atom that comes or goes, and no other change in the film's vibrations or edges. To see whether the glass itself had relaxed, each full shell's form was undone, with any missing O put back in the best of up to 25 holes. A form one hop away wasn't, and may include such a gain. It's the end of one of the lowest few hops, and others may end lower. A metal counts as bonded to O and to H within 2.65 and 2.45 Å for In, 2.6 and 2.35 Å for Sn and 2.5 and 2.25 Å for Zn. A bond to O is broken or made if it passes that by 0.15 Å on both sides. Coordinates are in Å from the O, the vacant site, the H or the middle of two H.", "film's_making": "The film is modelled by 6 cubic and periodic cells of 145 atoms, with no surface and no hydrogen of their own. They're fully oxidised (In at +3, Sn at +4, Zn at +2), so no cation dopes them, and they have no carriers. A learned potential cooled each from a melt, at 30 K/ps from 1,900 to 700 K, at no pressure. Its cations began mixed at random, and cells so small can't show whether they would separate. r²SCAN relaxed the cells to zero pressure, though a cube keeps a shear stress, mostly of 1 to 2 GPa, and aged them: it put a vacancy (neutral, and +2) or a proton at each O, or a hydride beside each metal atom, relaxed, undid that and relaxed again, and kept forms that were over 0.04 eV lower with no O–O or metal–metal bond. A wider search can still find lower ones. A sputtered or ALD film isn't made so, and its structure may differ.", "known_errors": "A random sample of defects was repeated, across some tens of amorphous oxides of In or Sn with various other cations. At the same structures, 34 r²SCAN levels differed in VASP by 0.03 eV, and 70 formation energies by 0.05 (root mean squares; 2 and 4% of the gap). From each method's conduction edge, 136 levels lay on average 0.53 eV higher in r²SCAN than in the RPA with G₀W₀'s edge, and 0.38 higher in HSE06 (20 and 14% of G₀W₀'s gap). DD-PBE0's and HISS's differed from the RPA's by 2 and 4% of it (root mean squares), though their gaps are 19 and 23% wider. None of those was a one-electron level, or that of a hydroxyl's own search. The following tests are of the same methods in amorphous In–Ga–Zn oxides, and not in this film. At 34 sites r²SCAN's search was repeated with twice the effort and another seed. Of their 60 forms, 49 kept their energy within 0.05 eV. Seven came out lower, by up to 0.4 eV (about 30% of r²SCAN's gap), and four higher, by up to 0.75. Forms in five compositions were relaxed again in cells eight times as large, in r²SCAN at the lower cutoff and with no new search. Some bare vacancies then gave their electrons to the band, and fell by 0.4 to 1.5 eV (30% of r²SCAN's gap or more), so the small cell can hold forms that a film wouldn't. They were all three neutral ones whose filled level lay within 0.3 eV of the conduction edge, three of 13 from there to 0.7, and seven of nine at +1 within 0.6, but none of 13 deeper forms. With electrons kept at the defect, 39 levels moved by 0.05 eV (root mean square; 4% of that gap), and 81 formation energies by 0.06, but 20 others, in which more than five atoms move over 0.5 Å, by 0.18 (15%). Where the ionised vacancy barely stays at its site, how far it settles depends on the search. ", "lab_check": "Nothing that this method gives for defects in this film has been checked against measurements. Against six measured amorphous oxides with Sn or Mg, HSE06's gaps were on average 31% too narrow, and HISS's and DD-PBE0's 12 and 15% off (root mean squares). What follows is of the same method in oxides of In, Ga and Zn alone. We found no measured thermodynamic level or formation energy of this defect in an amorphous film, so those and their trends with composition are unchecked. In crystalline ZnO, each method makes the vacancy deep, with no stable +1 charge, as is observed. Its filled level's depth there was 32% (1.0 eV) less than its absorption peak's energy in HSE06, which misses our bar of 0.8 eV, and 9 to 11% less in DD-PBE0 and HISS. With no bar set, 53 neutral vacancies' filled levels in amorphous InGaZnO₄ were compared with the mean optical depths of states in two sorts of transistor, which were put down to vacancies only by comparison with DFT. On average HSE06's were 17 and 31% too shallow, DD-PBE0's 36 and 13% too deep, and HISS's within 15%. HSE06's gap of amorphous InGaZnO₄ is 21% under measured ones, and DD-PBE0's and HISS's are 8 to 9% over.", "cell": {"atoms": "In30 Sn10 Zn20 O85", "side_Å": 12.31, "film's_density_g/cm³": 6.55}, "site": "cell 6, site 104 (InSnZn), an O that was chosen at random, apart from its cell's others", "that_O_in_the_perfect_film": {"its_metals_(and_how_many_O_each_has)": "Zn at 1.96 Å (4 O), Sn at 1.96 Å (5 O), In at 2.18 Å (6 O)", "Bader_charge_e": -1.26, "electron's_potential_energy_over_the_mean_at_O_eV": -0.18, "atoms_within_3.5_Å_xyz": "O 0.00 0.00 0.00; Zn -1.20 -0.49 -1.47; Sn 1.05 -1.39 0.89; In -0.60 1.06 1.81; O 1.34 1.91 1.42; O -2.69 0.52 -0.73; O 1.43 -2.15 -1.20; O 0.57 -0.55 2.74; In 1.33 2.46 -0.62; O 2.46 0.81 -1.30; O -0.38 2.43 -1.82; O -0.16 -2.95 0.97; O -1.38 2.78 0.89; O -2.19 -0.17 2.39; In 1.66 -0.38 -2.77; O -1.82 -2.34 -1.57; O -0.36 -0.86 -3.26"}, "cell's_gap_eV": {"r²SCAN": 0.92, "HSE06": 1.98, "DD-PBE0": 2.68, "HISS": 2.88, "HSE06, relaxed": 2.06}, "calculated_static_permittivity_in_the_correction": 14.7, "charges": [{"charge": "+2", "starting_structures": "29, of which 4 went to another place or bonding", "has_settled_at_another_O_site": {"its_metals_(and_how_many_O_each_has)": "Zn at 2.17 Å (5 O), In at 2.18 Å (5 O), In at 2.20 Å (6 O), In at 2.21 Å (6 O)", "Bader_charge_e": -1.28, "electron's_potential_energy_over_the_mean_at_O_eV": 0.42}, "from_the_chosen_site_Å": 4.76, "film's_change": {"furthest_move": "O by 2.67 Å", "move_over_0.5_Å": "2 O, 1 In and 1 Zn", "bonds_broken": "2 In–O and 2 Zn–O", "bonds_made": "1 In–O, 1 Sn–O and 2 Zn–O"}, "atoms_within_3.5_Å_xyz": "O -0.19 -0.63 -2.33; In -0.52 1.58 -1.89; O -0.60 -2.20 1.08; O 1.53 1.25 -1.66; In -0.93 -2.21 -0.95; Zn 2.59 -0.26 0.61; In -0.52 -0.71 2.66; O 1.55 -1.13 2.19; O -2.05 0.66 2.20; O -0.16 2.51 1.80; O 2.61 -1.29 -1.10; O -1.70 2.72 -0.64; O 2.55 1.72 1.15; Sn 1.81 -0.37 -2.81", "formation_energy_eV": {"r²SCAN": 1.86, "HSE06": 1.96, "DD-PBE0": 2.59, "HISS": 2.98, "HSE06, relaxed": 2.04}, "of_which_the_images'_correction_in_r²SCAN_eV": 0.41, "formation_energy_at_the_chosen_site,_before_it_settles_eV": {"r²SCAN": 2.79, "HSE06": 2.93, "DD-PBE0": 3.56, "HISS": 4.05, "HSE06, relaxed": 3.0}}, {"charge": "+1", "starting_structures": "5, of which 2 gave electrons to the conduction band", "trapped_electrons": {"of_the_highest_filled_level": "Sn with 4 O has 31% (and gains 0.57 e)"}, "film's_change": {"furthest_move": "Zn by 1.18 Å", "move_over_0.5_Å": "2 Zn, 2 In and 2 O", "bonds_broken": "3 In–O and 2 Zn–O", "bonds_made": "3 In–O and 3 Zn–O"}, "trapped_electrons'_Kohn–Sham_level_eV": {"r²SCAN": -0.88, "HSE06": -1.53, "DD-PBE0": -2.21, "HISS": -2.23, "HSE06, relaxed": -1.55}, "formation_energy_eV": {"r²SCAN": 3.19, "HSE06": 3.16, "DD-PBE0": 3.5, "HISS": 3.89, "HSE06, relaxed": 3.21}, "of_which_the_images'_correction_in_r²SCAN_eV": 0.07}, {"charge": "0", "starting_structures": "32, of which 7 gave electrons to the conduction band", "trapped_electrons": {"of_the_highest_filled_level": "Sn with 4 O has 30% (and gains 0.95 e)"}, "film's_change": {"furthest_move": "Zn by 1.17 Å", "move_over_0.5_Å": "2 Zn and 2 In", "bonds_broken": "3 In–O and 1 Zn–O", "bonds_made": "3 In–O and 2 Zn–O"}, "atoms_within_3.5_Å_xyz": "Sn 1.00 -1.18 0.76; In -0.55 1.03 1.92; O -2.49 0.43 -0.72; O 1.32 1.90 1.39; O 2.27 0.78 -1.28; O 1.37 -2.18 -1.38; In 1.37 2.58 -0.65; O 0.40 -0.72 2.94; O -0.02 -2.92 0.98; O -0.34 2.50 -1.82; Zn -1.99 -0.54 -2.32; O -1.38 2.70 0.91; In 1.57 -0.42 -2.82; O -2.27 0.06 2.50; Zn -3.20 -0.74 1.06; O -1.85 -2.39 -1.71", "trapped_electrons'_Kohn–Sham_level_eV": {"r²SCAN": -0.55, "HSE06": -1.14, "DD-PBE0": -1.8, "HISS": -1.7, "HSE06, relaxed": -1.23}, "formation_energy_eV": {"r²SCAN": 2.9, "HSE06": 2.59, "DD-PBE0": 2.61, "HISS": 2.87, "HSE06, relaxed": 2.59}}], "level_(+2/0)_from_the_conduction_edge_eV": {"r²SCAN": 0.52, "HSE06": 0.31, "DD-PBE0": 0.01, "HISS": -0.06, "HSE06, relaxed": 0.27}, "stable_charge_at_the_conduction_edge,_before_any_hop": {"r²SCAN": "+2", "HSE06": "+2", "DD-PBE0": "+2", "HISS": "0", "HSE06, relaxed": "+2"}, "those_methods_agree_on_it": false, "levels_with_every_charge_at_the_chosen_site_eV": {"(+2/0)": {"r²SCAN": 0.05, "HSE06": -0.17, "DD-PBE0": -0.48, "HISS": -0.59, "HSE06, relaxed": -0.2}, "(+2/+1)": {"r²SCAN": 0.41, "HSE06": 0.24, "DD-PBE0": -0.07, "HISS": -0.16, "HSE06, relaxed": 0.21}, "(+1/0)": {"r²SCAN": -0.3, "HSE06": -0.57, "DD-PBE0": -0.89, "HISS": -1.02, "HSE06, relaxed": -0.62}}, "correlation_energy_U_there,_the_second_electron's_level_less_the_first's_eV": {"r²SCAN": -0.7, "HSE06": -0.81, "DD-PBE0": -0.82, "HISS": -0.86, "HSE06, relaxed": -0.83}, "notes": ["At charge 0, the film doesn't go back once the defect is undone, but in r²SCAN stays 0.38 eV over where it began."], "note_on_the_runs": "A run of rough relaxations has up to four, with the time of all and the steps of the longest.", "run_times": ["rough r²SCAN relaxations of a search, in our DFT code, 39 runs (144 to 145 atoms): 54 to 2,932 s each on 4 vCPUs (AMD EPYC, Intel Xeon).", "relaxations with a learned potential, and not DFT, 2 runs (144 atoms): 6 s each on one shared H100.", "r²SCAN relaxation and single point, in our DFT code, 6 runs (144 to 145 atoms): 118 to 1,178 s each on 8 vCPUs (AMD EPYC, Intel Xeon).", "single points in HSE06, DD-PBE0, HISS, with the search for lower states, in our DFT code, 5 runs (144 to 145 atoms): 39 to 137 s each on one H100.", "HSE06 relaxation and single point, in our DFT code, 5 runs (144 to 145 atoms): 20 to 49 s each on one H100.", "the molecule O₂ in each method, in our DFT code (2 atoms): 559 s on 8 vCPUs (Intel Xeon).", "r²SCAN force constants by finite differences, in our DFT code (145 atoms): 862 s on 8 vCPUs (Intel Xeon).", "single points in r²SCAN, HSE06, DD-PBE0, HISS, with the search for lower states, in our DFT code (145 atoms): 105 s on one H100.", "single points in HSE06, with the search for lower states, in our DFT code (145 atoms): 34 s on one H100."]}